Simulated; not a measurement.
{"series": "Single impacts of Ar on bare monoclinic HfO₂(-111), at 55° from the normal, aimed at point 1 of an evenly scattered sequence", "what_changes": "the impact's energy", "about": "These values are gathered from the members' own records, and the series may have further members that aren't given here. A pair of members is compared in the methods that have both. The methods disagree on it if two put it in opposite orders, each by more than any stated margin, and it's otherwise too close to tell if one is within that margin. Signs are counted likewise. A percentage is null where the mean size is within the margin. Agreement between methods doesn't show that they're right.", "quantities": [{"quantity": "the share of its energy that the projectile takes away, in %", "methods_and_checks": ["Each value is from one trajectory of a neutral atom into a slab at rest, by Born–Oppenheimer dynamics in VASP in the functional that is named. It hasn't been checked against measurements. The periodic cells are small, which can change what leaves and the damage. Such cells were tested against much larger ones with Ar, on a learned potential. Where either cell lost an atom off its top, both lost as many in about 70%. The counts of broken bonds differed by 28% of their mean. Bonds are judged by distance."], "members": [{"member": "25 eV", "note": "In r²SCAN: The Ar is reflected, and keeps 6.46 eV (25.8% of its energy). Nothing else leaves within 235 fs. Once relaxed, atoms of the slab that have moved by over 1 Å: 2 O (the deepest began 0.6 Å beneath the host's top), of which 1 took a like atom's place. The furthest move is 2.78 Å. Bonds between its remaining atoms that are broken: 2 Hf–O. New ones: 3 Hf–O (2.08 to 2.34 Å).", "r²SCAN": 25.8}, {"member": "50 eV", "note": "In r²SCAN: The Ar is reflected, and keeps 9.24 eV (18.5% of its energy). Knocked off the top: O. Once relaxed, the slab's remaining atoms are within 0.3 Å of their places, and no bond between them is broken or new.", "r²SCAN": 18.5}]}, {"quantity": "the projectile's greatest depth beneath the host's highest atom, in Å", "methods_and_checks": ["Each value is from one trajectory of a neutral atom into a slab at rest, by Born–Oppenheimer dynamics in VASP in the functional that is named. It hasn't been checked against measurements."], "members": [{"member": "25 eV", "r²SCAN": -0.47}, {"member": "50 eV", "r²SCAN": 0.01}]}, {"quantity": "the greatest kinetic energy of any of the slab's atoms, in eV", "methods_and_checks": ["Each value is from one trajectory of a neutral atom into a slab at rest, by Born–Oppenheimer dynamics in VASP in the functional that is named. It hasn't been checked against measurements."], "members": [{"member": "25 eV", "r²SCAN": 7.86}, {"member": "50 eV", "r²SCAN": 20.79}]}, {"quantity": "the potential energy at the step with the greatest force on the projectile, in eV", "methods_and_checks": ["Single points in VASP on structures from one r²SCAN trajectory for each member, counted from the slab at rest and the projectile far away. All the methods share those structures, and what an impact leaves is partly chance, so their agreement doesn't make a jump between members a trend. No such energy has been checked against a measurement."], "members": [{"member": "25 eV", "r²SCAN": 9.66, "r²SCAN+rVV10": 9.45, "PBEsol": 9.02, "RPBE": 10.52}, {"member": "50 eV", "r²SCAN": 21.1, "r²SCAN+rVV10": 20.86, "PBEsol": 19.89, "RPBE": 21.96}], "agreement": {"margin": 0.2, "all methods": {"on_each_member's_sign": {"agree": 2, "disagree": 0}, "on_each_pair's_order": {"agree": 1, "disagree": 0}}, "r²SCAN+rVV10 against r²SCAN": {"on_each_member's_sign": {"agree": 2, "disagree": 0}, "on_each_pair's_order": {"agree": 1, "disagree": 0}, "mean_difference": -0.225, "mean_absolute_difference_as_percent_of_the_mean_size": 1.5, "mean_absolute_difference_in_changes_between_members_as_percent_of_their_mean_size": 0.3}, "PBEsol against r²SCAN": {"on_each_member's_sign": {"agree": 2, "disagree": 0}, "on_each_pair's_order": {"agree": 1, "disagree": 0}, "mean_difference": -0.925, "mean_absolute_difference_as_percent_of_the_mean_size": 6.0, "mean_absolute_difference_in_changes_between_members_as_percent_of_their_mean_size": 5.0}, "RPBE against r²SCAN": {"on_each_member's_sign": {"agree": 2, "disagree": 0}, "on_each_pair's_order": {"agree": 1, "disagree": 0}, "mean_difference": 0.86, "mean_absolute_difference_as_percent_of_the_mean_size": 5.6, "mean_absolute_difference_in_changes_between_members_as_percent_of_their_mean_size": 0.0}}}, {"quantity": "the lasting energy of the relaxed slab and of all that left it, in eV", "methods_and_checks": ["Single points in VASP on structures from one r²SCAN trajectory for each member, counted from the slab at rest and the projectile far away. All the methods share those structures, and what an impact leaves is partly chance, so their agreement doesn't make a jump between members a trend. No such energy has been checked against a measurement. The periodic cells are small, which can change what leaves and the damage. Such cells were tested against much larger ones with Ar, on a learned potential. Where either cell lost an atom off its top, both lost as many in about 70%. The counts of broken bonds differed by 28% of their mean. Bonds are judged by distance."], "members": [{"member": "25 eV", "r²SCAN": 1.41, "r²SCAN+rVV10": 1.42, "PBEsol": 1.24, "RPBE": 1.18}, {"member": "50 eV", "r²SCAN": 9.54, "r²SCAN+rVV10": 9.61, "PBEsol": 9.93, "RPBE": 9.12}], "agreement": {"margin": 0.3, "all methods": {"on_each_member's_sign": {"agree": 2, "disagree": 0}, "on_each_pair's_order": {"agree": 1, "disagree": 0}}, "r²SCAN+rVV10 against r²SCAN": {"on_each_member's_sign": {"agree": 2, "disagree": 0}, "on_each_pair's_order": {"agree": 1, "disagree": 0}, "mean_difference": 0.04, "mean_absolute_difference_as_percent_of_the_mean_size": 0.7, "mean_absolute_difference_in_changes_between_members_as_percent_of_their_mean_size": 0.7}, "PBEsol against r²SCAN": {"on_each_member's_sign": {"agree": 2, "disagree": 0}, "on_each_pair's_order": {"agree": 1, "disagree": 0}, "mean_difference": 0.11, "mean_absolute_difference_as_percent_of_the_mean_size": 5.1, "mean_absolute_difference_in_changes_between_members_as_percent_of_their_mean_size": 6.9}, "RPBE against r²SCAN": {"on_each_member's_sign": {"agree": 2, "disagree": 0}, "on_each_pair's_order": {"agree": 1, "disagree": 0}, "mean_difference": -0.325, "mean_absolute_difference_as_percent_of_the_mean_size": 5.9, "mean_absolute_difference_in_changes_between_members_as_percent_of_their_mean_size": 2.3}}}]}